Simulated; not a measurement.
{"formula": "K2SrCdP2", "space_group": "Pmc2_1", "property": "relaxed structure and formation energy", "method": {"name": "r²SCAN+rVV10", "program": "dft"}, "notes": ["A learned potential took the relaxation's first steps, and DFT finished it. No distortion of lower symmetry was looked for, except any that an order of spins or orbitals brings, so the crystal may be unstable against one.", "The hull is built from a list of measured and predicted phases of these elements, in the same method. Most of those were relaxed by a learned potential and then loosely by DFT, which in a few left the potential's cell as it was.", "A label such as K1 counts that element's sites, in the structure's order.", "Our list of phases has no other structure of this formula, so none was compared."], "caution": "Some of these results are doubtful; see the notes after them.", "structure": {"cell": {"a": 4.55, "b": 9.172, "c": 7.621}, "sites": [["K", "2a", 0, 0.1636, 0], ["K", "2b", 0.5, 0.0778, 0.3176], ["Sr", "2a", 0, 0.4472, 0.3489], ["Cd", "2b", 0.5, 0.3213, 0.6868], ["P", "2a", 0, 0.1849, 0.5935], ["P", "2b", 0.5, 0.3957, 0.0551]], "relaxed_in": "r²SCAN+rVV10", "before_relaxation": {"source": "a calculated one, made by putting other elements into a structure from the Materials Project or the Crystallography Open Database and relaxing it with the learned potential PET-OMat", "space_group": "Pmc2_1", "cell": {"a": 4.609, "b": 9.314, "c": 7.756}, "sites": [["K", "2a", 0, 0.165, 0], ["K", "2b", 0.5, 0.0866, 0.3274], ["Sr", "2a", 0, 0.4486, 0.3596], ["Cd", "2b", 0.5, 0.3222, 0.6915], ["P", "2a", 0, 0.1858, 0.5994], ["P", "2b", 0.5, 0.396, 0.0638]]}}, "values": {"formation_energy_eV_per_atom": -0.74, "energy_above_hull_meV_per_atom": 0, "cohesive_energy_eV_per_atom": 2.78, "band_gap_eV": 0.99, "gap_is_direct": false, "least_direct_gap_eV": 1.01, "density_g_per_cm3": 3.55, "volume_Å3_per_atom": 26.5, "magnetic_order": "none", "dimensions_of_bonding": 3, "is_polar": true, "nearest_neighbours_Å": {"Cd–P": 2.69, "Sr–P": 3.04, "K–P": 3.1}, "neighbours": {"K1": "4 P (1 at 3.10, 2 at 3.14 and 1 at 3.27 Å) [KP₄, with angles of 93, 95, 106 and 129°]", "K2": "5 P (2 at 3.25, 1 at 3.54 and 2 at 3.73 Å), 4 K (2 at 3.41 and 2 at 3.47 Å) and 1 Cd at 3.59 Å", "Sr": "5 P (1 at 3.04, 2 at 3.12 and 2 at 3.23 Å) and 2 Cd at 3.35 Å [1 more P at 3.90 Å]", "Cd": "4 P (2 at 2.69, 1 at 2.78 and 1 at 2.89 Å) and 2 Sr at 3.35 Å [CdP₄ tetrahedron, angles 97 to 115°]", "P1": "2 Cd at 2.69 Å (115° apart), 1 Sr at 3.04 Å and 6 K (4 at 3.10 to 3.27 and 2 at 3.73 Å)", "P2": "2 Cd at 2.78 and 2.89 Å, 4 Sr (2 at 3.12 and 2 at 3.23 Å) and 3 K (2 at 3.14 and 1 at 3.54 Å)"}, "shortest_distances_of_other_pairs_Å": {"K–Sr": 3.72, "Sr–Sr": 3.93}, "lowest_mixture_of_other_formulas": [{"formula": "K4CdP2", "space_group": "R-3m", "share_of_atoms": 0.583, "formation_energy_eV_per_atom": -0.458, "structure_is_from": "the Materials Project"}, {"formula": "Sr2CdP2", "space_group": "Cmc2_1", "share_of_atoms": 0.417, "formation_energy_eV_per_atom": -1.1, "structure_is_by_analogy": true}], "energy_above_that_mixture_meV_per_atom": -15}, "notes_on_the_results": {"notes": ["Through its 5 P, Sr shares edges with 4 Sr and 4 Cd, and corners with 4 Sr (Sr–P–Sr 143°) and 2 Cd. Through its 4 P, Cd shares edges with 4 Sr, and corners with 2 Sr and 4 Cd (Cd–P–Cd 115 to 125°). That count leaves out K.", "The formation energy is relative to bcc K, fcc Sr (ferromagnetic in r²SCAN+rVV10, unlike the real metal; the moments lower that metal by about 8 meV per Sr atom), hcp Cd and black P (measured enthalpies usually start from red P or else from white P, which lies higher).", "The relaxed crystal is itself among the listed phases, one built by analogy with a form of K₂SrCdSb₂.", "No moments survive from a start with parallel spins.", "The band gap is indirect, from the zone-boundary point k = (0, 0.5, 0) to Γ. The least direct gap lies at Γ. Here k is in the reciprocal axes of the conventional cell.", "At its size, the gap in r²SCAN+rVV10 is typically 20 to 40% too narrow, by our tests, and can be under half the real one."], "on_the_method": {"known_error": "On compounds with a large volume per atom in our tests, it missed measured formation enthalpies by 0.06 eV per atom and volumes by 1.7% on average. Its competing phases and elements may have used any of our builds. Put on one zero, their energies agreed within 0.13 meV per atom in nine of ten, but about one magnetic run in fifty ended in another state."}}, "run_times": {"relaxation_and_ground_state": ["The learned potential PET-MAD, first guess at the structure, which DFT may not use (12 atoms): 22 s on 4 vCPUs (Intel Xeon).", "r²SCAN+rVV10 single point, 3 runs (12 atoms): from 49 s (128 k-points) to 57 s (45 k-points, spin-polarised) on 4 vCPUs (Intel Xeon), summing to 2.6 min.", "r²SCAN+rVV10 relaxation (12 atoms, 60 k-points, 5 steps): 15 s on 16 vCPUs (Intel Xeon).", "r²SCAN+rVV10 single point with band energies (12 atoms, 72 k-points, bands at 102 k-points): 26 s on 16 vCPUs (Intel Xeon).", "r²SCAN+rVV10 single point with band energies (12 atoms, 72 k-points, bands at 8 k-points): 31 s on 4 vCPUs (Intel Xeon).", "Together these used 25 vCPU-minutes."]}}